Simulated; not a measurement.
{"formula": "CaTi2TeO8", "space_group": "C2/m", "property": "spin–orbit splittings at the band edges", "method": {"name": "r²SCAN with spin–orbit coupling", "program": "dft", "known_error": "In our tests on 11 semiconductors with no atom heavier than tellurium, r²SCAN's split-off energies were typically 5% under the measured ones (in Carrier and Wei, arXiv:cond-mat/0403409), while its gaps are usually too narrow, and its spin splittings have had only one test against measurement (Sakano et al., arXiv:1205.3005)."}, "notes": ["The bands, and so the gap, were made self-consistent with spin–orbit coupling, with no atom moved.", "The crystal has an inversion, which with time reversal keeps every level twofold, so no band's spins are split.", "Coordinates of k are in the reciprocal axes of the conventional cell.", "The remaining notes are on the crystal's structure and ground state.", "The gap in r²SCAN is typically 20 to 30% too narrow, by our tests."], "structure": {"cell": {"a": 7.093, "b": 6.32, "c": 6.528, "beta": 96.23}, "sites": [["Ca", "2a", 0, 0, 0], ["Ti", "4i", 0.4516, 0, 0.7687], ["Te", "2c", 0, 0, 0.5], ["O", "4i", 0.2705, 0, 0.5304], ["O", "4i", 0.3267, 0, 0.9899], ["O", "8j", 0.0052, 0.2092, 0.7156]], "relaxed_in": "r²SCAN", "starting_structure": "a calculated one from the Alexandria database"}, "values": {"r²SCAN_gap_without_the_coupling_eV": 2.58, "r²SCAN_gap_with_the_coupling_eV": 2.58, "valence_top_at": "Γ", "conduction_bottom_at": "near k = (0.92, 0, −0.25)", "valence_spin_splitting_meV": 0, "valence_spin_splitting_coefficient_α_eV_Å": 0, "conduction_spin_splitting_meV": 0, "conduction_spin_splitting_coefficient_α_eV_Å": 0}, "ground_state": {"method": "r²SCAN", "program": "dft", "energy_above_hull_meV_per_atom": 92, "magnetic_order": "none"}, "notes_on_the_results": {"notes": ["Without the coupling, neither edge is a threefold level that lies clear of the other bands, so no split-off energy is given."]}, "run_times": {"this_property": ["r²SCAN+SOC single point with band energies (12 atoms, 64 k-points, with a search for the band edges over many further k-points): 12 s on 16 vCPUs (AMD EPYC)."]}}